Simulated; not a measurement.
{"formula": "NaLu(CO3)2", "space_group": "C2/c", "property": "spin–orbit splittings at the band edges", "method": {"name": "r²SCAN with spin–orbit coupling", "program": "dft", "known_error": "In our tests on 11 semiconductors with no atom heavier than tellurium, r²SCAN's split-off energies were typically 5% under the measured ones (in Carrier and Wei, arXiv:cond-mat/0403409), while its gaps are usually too narrow, and its spin splittings have had only one test against measurement (Sakano et al., arXiv:1205.3005)."}, "notes": ["The bands, and so the gap, were made self-consistent with spin–orbit coupling, with no atom moved.", "The crystal has an inversion, which with time reversal keeps every level twofold, so no band's spins are split.", "r²SCAN puts lutetium's filled 4f level too high, so it may form the valence top here or mix into it, where a real crystal's doesn't.", "Coordinates of k are in the reciprocal axes of the conventional cell.", "The remaining notes are on the crystal's structure and ground state.", "The gap in r²SCAN is typically 20 to 30% too narrow, by our tests."], "caution": "The crystal's structure or ground state is in some doubt; see the notes after the results.", "structure": {"cell": {"a": 8.147, "b": 9.764, "c": 6.345, "beta": 106.91}, "sites": [["Na", "4e", 0, 0.1244, 0.25], ["Lu", "4e", 0, 0.677, 0.25], ["C", "8f", 0.2305, 0.4035, 0.239], ["O", "8f", 0.1216, 0.3239, 0.1088], ["O", "8f", 0.1287, 0.1464, 0.6366], ["O", "8f", 0.203, 0.4677, 0.7447]], "relaxed_in": "r²SCAN", "starting_structure": "a guess, made by putting other elements into another crystal's structure, and relaxing or resizing it with learned potentials"}, "values": {"r²SCAN_gap_without_the_coupling_eV": 5.33, "r²SCAN_gap_with_the_coupling_eV": 5.31, "valence_top_at": "near k = (0.12, 0, 0.42)", "conduction_bottom_at": "near k = (0.62, 0, −0.58)", "valence_spin_splitting_meV": 0, "valence_spin_splitting_coefficient_α_eV_Å": 0, "conduction_spin_splitting_meV": 0, "conduction_spin_splitting_coefficient_α_eV_Å": 0}, "ground_state": {"method": "r²SCAN", "program": "dft", "energy_above_hull_meV_per_atom": 0, "magnetic_order": "none"}, "notes_on_the_results": {"notes": ["Without the coupling, neither edge is a threefold level that lies clear of the other bands, so no split-off energy is given.", "The remaining notes are on the crystal's structure and ground state.", "Learned potentials relaxed some other structures of this formula and put them higher, and DFT didn't calculate them, so one may still be lower."]}, "run_times": {"this_property": ["r²SCAN+SOC single point with band energies (20 atoms, 40 k-points, with a search for the band edges over many further k-points): 16 s on 16 vCPUs (AMD EPYC)."]}}